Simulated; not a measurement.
{"formula": "Ca3Rh2Si4", "space_group": "C2/m", "property": "electric field gradients and quadrupole couplings", "method": {"name": "r²SCAN", "program": "dft", "known_error": "In our tests on 74 crystals, 83 quadrupole couplings of various elements lay typically 10% from the measured ones, and within 25% four times in five, though small ones can be far off."}, "notes": ["The gradients are for atoms at rest. Vzz is the tensor's principal value of largest size. A coupling is the size of eQVzz/h, for the isotope's tabulated quadrupole moment Q (Stone, IAEA, INDC(NDS)-0833, 2021). A site's number counts its element's sites in the structure's order."], "caution": "Some of these results are doubtful; see the notes after them.", "structure": {"cell": {"a": 11.163, "b": 4.081, "c": 8.089, "beta": 107.06}, "sites": [["Ca", "2a", 0, 0, 0], ["Ca", "4i", 0.393, 0, 0.3083], ["Rh", "4i", 0.3057, 0, 0.6406], ["Si", "4i", 0.1113, 0, 0.4087], ["Si", "4i", 0.2708, 0, 0.9211]], "relaxed_in": "r²SCAN", "starting_structure": "a calculated one from the Alexandria database"}, "values": {"sites": {"Ca1": {"Vzz_1e21_V_per_m2": -0.68, "asymmetry": 0.43, "Vzz_axis": "towards a neighbouring Si", "isotope": "43Ca", "quadrupole_coupling_size_MHz": 0.672, "highest_NQR_line_MHz": 0.141}, "Ca2": {"Vzz_1e21_V_per_m2": -0.99, "asymmetry": 1.0, "isotope": "43Ca", "quadrupole_coupling_size_MHz": 0.974, "highest_NQR_line_MHz": 0.186}, "Rh": {"Vzz_1e21_V_per_m2": -6.17, "asymmetry": 0.16}, "Si1": {"Vzz_1e21_V_per_m2": 4.31, "asymmetry": 0.72}, "Si2": {"Vzz_1e21_V_per_m2": -3.6, "asymmetry": 0.66}}}, "ground_state": {"method": "r²SCAN", "program": "dft", "energy_above_hull_meV_per_atom": 88, "magnetic_order": "none"}, "notes_on_the_results": {"notes": ["At Rh, Si1 and Si2, a coarser mesh of k-points may change the gradient by up to a quarter, or by 0.04 × 10²¹ V/m² where it is small.", "Where the asymmetry is near 1, Vzz's sign and axis say little."]}, "run_times": {"this_property": ["r²SCAN single point with electric field gradients, 2 runs (9 atoms): 19 s (1,152 k-points) and 20 s (2,400 k-points) on 16 vCPUs."]}}